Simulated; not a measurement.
{"formula": "Na3Mn4Te6", "space_group": "C2/m", "property": "plasma frequency and Fermi velocity", "method": {"name": "r²SCAN+rVV10", "program": "The DFT code and BoltzTraP2 26.3.1", "known_error": "In our tests on 28 metals, its plasma frequencies missed the measured ones by 13% in the median and were mostly too high, most of all in the magnets Fe and FeSn, at 1.7 and 2.6 times the measured."}, "notes": ["BoltzTraP2 interpolated the bands from 438 irreducible k-points. The sums over the Fermi surface are at 300 K, without spin–orbit coupling. The plasma frequency is Drude's, unscreened. All electrons are taken to have one mean free path λ, which isn't calculated. Correlations that make electrons heavier are left out.", "These are the figures of the magnetic order that is given, and can change much with that order.", "The remaining notes are on the crystal's structure and ground state.", "r²SCAN+rVV10 can give a metal moments that are too large, or that the real one lacks, and can choose the wrong order."], "structure": {"cell": {"a": 7.524, "b": 13.244, "c": 7.649, "beta": 90.79}, "sites": [["Na", "2a", 0, 0, 0], ["Na", "4g", 0, 0.3411, 0], ["Mn", "8j", 0.1774, 0.1614, 0.3832], ["Te", "4i", 0.3406, 0, 0.2574], ["Te", "8j", 0.1645, 0.1673, 0.7363]], "relaxed_in": "r²SCAN+rVV10", "starting_structure": "a calculated one from the Materials Project"}, "values": {"plasma_frequency_eV": 1.75, "rms_fermi_velocity_1e5_m_per_s": 3.49, "resistivity_times_mean_free_path_1e-16_ohm_m2": 60.0, "lowest_plasma_frequency_eV": 0.4, "highest_plasma_frequency_eV": 2.19, "resistivity_times_mean_free_path_along_best_axis_1e-16_ohm_m2": 38.0, "resistivity_times_mean_free_path_along_worst_axis_1e-16_ohm_m2": 748}, "ground_state": {"method": "r²SCAN+rVV10", "program": "dft", "energy_above_hull_meV_per_atom": 44, "magnetic_order": "antiferromagnetic"}, "notes_on_the_results": {"notes": ["The plasma frequency is 2.19 eV along a, 2.05 along b and 0.40 along c, with a root mean square of 1.75. On their own k-mesh, these sums have 0.28 states per eV and atom at the Fermi level.", "The resistivity times λ is 38.0 × 10⁻¹⁶ Ω m² along a, 44.7 along b and 748 along c, with a harmonic mean of 60.0."]}, "run_times": {"this_property": ["r²SCAN+rVV10 single point with band energies, 5 runs (13 atoms, 240 k-points, spin-polarised): from 70 s (bands at 63 k-points) to 2.4 min (bands at 320 k-points) on 16 vCPUs (AMD EPYC), summing to 9.8 min.", "BoltzTraP2, band interpolation and Boltzmann transport, 3 runs (13 atoms, 6 bands): from 3 s (63 irreducible k-points) to 5 s (438 irreducible k-points) on 4 vCPUs (AMD EPYC), summing to 12 s.", "Together these used 2.6 vCPU-hours."]}}